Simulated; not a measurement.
{"title": "A matched pair for the selective deposition of Mo: MoCl₅, with SiPh(OMe)₃ as the inhibitor, on Mo(110) and on Si₃N₄", "precursor": "MoCl₅ [molybdenum pentachloride]", "inhibitor": "SiPh(OMe)₃ [trimethoxy(phenyl)silane]", "co-reactant": "H₂ [hydrogen]", "series": ["Selective deposition: MoCl₅ [molybdenum pentachloride], after each inhibitor, on two surfaces. The first is bare Mo(110), and the second is amorphous Si₃N₄ with 4.3 NH₂ and 4.3 NH per nm²"], "method": "Plane-wave PAW DFT, on periodic slabs. Learned potentials quenched any glass and proposed the poses and paths, and r²SCAN+rVV10 refined the lowest, so it gives the structures, bond lengths and charges. The other functionals' energies are single points on those structures, with hybrids only where the slab has a gap. A lower pose or path may exist, and only a few sorts of first reaction were searched. On a layer those were up to three sorts at what is left of the surface, and one attack on the inhibitor.", "known_errors": "Such calculations failed our test of whether they predict a measured selectivity. A kinetic rule, which we fixed beforehand, turned their energies into a call of growth on one surface, on the other, or with no selectivity. It was right for 22 of 50 published cases (44%), where always saying “no selectivity” is right for 25. Of the 25 selective cases it got 6 and had 3 backwards, and it called 9 of the other 25 selective. Where all the functionals agreed it was right for 19 of 38. On 24 further cases it got 11, as does that same guess. This tests the slabs, the energies and that rule together, and says nothing of any one energy's accuracy. The simpler comparisons of rates that are given here weren't tested themselves, and neither they nor the methods' agreement should be read as a forecast of whether or where a film grows. Each surface is one small, ideal patch, which is taken to stay as it is. A rate is that of the most reactive site that was found, however scarce, so a face with few such sites can seem as reactive as one with many. Steps, grain boundaries, dirt, later reactions, the precursor's decomposition in the gas and the growth of nuclei are left out, so a ratio of first steps' rates isn't a film's selectivity. This method's transition states missed our check against measurements: r²SCAN+rVV10 put 18 of 19, mostly of small molecules on silicon and metals, lower against the gas than experiments do, and was off by 0.38 eV on average (76% of their mean size, or 3.7 decades in a rate at 250 °C), and rev-vdW-DF2 by 0.30 eV (59%). A second check judged r²SCAN+rVV10's mean errors by pass marks that we fixed beforehand. Its measurements are mostly of small molecules, and its desorptions mostly of weakly bound ones, near 200 K. The 55 free-energy barriers to desorption from metals were 22% off, mostly too high, which passes, but is no better than guessing one value for all (rev-vdW-DF2 was 30% off, mostly too low, and misses). Without Au and Ag r²SCAN+rVV10's error is 32%, which would miss. The 31 on bare oxides and graphite were 18% off, which passes (rev-vdW-DF2 was 29% off, and misses). The 20 prefactors of desorption were 1.5 decades off, mostly too high, which only just passes, but is no better than guessing one value for all. The 16 free-energy barriers to a first reaction on metals were 26% off, mostly too low, which misses (rev-vdW-DF2 was 26% off, mostly too low, and misses). The 14 free-energy barriers to a layer's decomposition on metals were 51% off, mostly too high, which misses, and is no better than guessing one value for all (rev-vdW-DF2 was 50% off, and misses). The worst was four times too high, in a perfect layer that left its fragments no free site, and 3 more layers gave no value. The 10 chances that a precursor reacts at a collision were 4.2 decades off, too high in 8, which misses, and is no better than guessing one value for all (rev-vdW-DF2 was 4.0 decades off, too high in 8, and misses). About half of those references are our estimates from the dose that saturates a face, whereas the calculation is for its best site. The 12 chances that H₂ or CH₄ reacts at a collision with a metal were 1.6 decades off, too high in 12, which passes (rev-vdW-DF2 was 1.0 decades off, too high in 10, and passes). The 43 full layers' densities were 27% off, which misses. On metals the outcome was right for 42 of 43 molecules that react on heating, and 18 of 27 that leave whole, which misses. Another 5 of its slowest cases hadn't ended. No rate was checked for a precursor of Mo, Ru or Hf, on a native oxide, or for any precursor on a layer. The Si₃N₄ slab isn't in its lowest form. The values here count from the slab as it was prepared, unless they say otherwise.", "definitions": "Energies are electronic ones, in eV, with no zero-point term. A binding energy, a top and a reaction energy count from the surface and the molecule apart, and are negative where they lie lower. A reaction's top is its highest saddle, or what stands in for one, and its products may lie higher still. Its barrier is that top above the whole molecule's bound state, as it's given. No barrier was searched between that state and the gas or a path's start, so the desorption barrier is taken as the binding's size. A reaction's values are those of the site where its path was followed, and its product may lie lower at another. A table of the fastest reaction's rates takes each method's own fastest at each temperature. But on a layer each reaction's way in from the gas was followed too, and gives the top where it's the harder step. A layer's loss counts from the intact layer, with any co-reactant apart. It's that of one of the better-held molecules, so a weaker one may go sooner, and the last ones later. A method that has no value for it is given r²SCAN+rVV10's in the fates. Those and the uptakes are a freshly dosed layer's, before any co-reactant. A star marks what is bound to the surface, and ·H a molecule or ligand that has taken up a hydrogen.", "rates": {"about": "Rates are by transition-state theory, from each named method's energies on r²SCAN+rVV10's structures, with a value for each temperature. The spread is the range of the methods' logarithms. rev-vdW-DF2 and optB88-vdW are close kin, so their agreement shows little. Gases are ideal, with their translation, rigid rotation, symmetry number and spin. Calculated vibrations are r²SCAN+rVV10's harmonic ones, of the whole molecule and of the surface's light atoms that it engages. A small imaginary one counts as real, and any under 50 cm⁻¹ is raised to that. Vibrations from the clean face are r²SCAN+rVV10's harmonic ones for the same sort of state without the inhibitor, so they leave out any entropy that crowding takes. Estimated vibrations come from a rule of ours, which turns a gas's rigid motions into soft vibrations and is fitted to calculated ones, so their prefactors are only typical ones. On 919 calculated states, most of them outside that fit, it misses the free energy's thermal part by 12% on average (about 13-fold in a rate at 280 °C), and by far more with bulky ligands, so it's shifted to match a like calculated state where there is one. Every site is taken to cover 0.2 nm², to match the calculated one, to ignore its neighbours and to trap each molecule that strikes it while it's empty. Desorption follows from that by detailed balance. “At once” marks a constant over kT/h, about 10¹³ s⁻¹, where this theory fails and no spread is given. A reaction's rate is how fast an unreacted site is converted for good, if that were its only reaction. A product can fall back until its by-product leaves, or until a further step uses it up, which is assumed to take a second. Only the time that a site spends unreacted is counted, so a rate can exceed that step's. A reaction with no barrier, whose product lies below the bound molecule, is taken straight from the gas, with no wait as that molecule, so its rate is an upper limit. A layer's group that leaves as a molecule counts as lost only once it's in the gas. An H atom that splits off an arriving molecule on a metal is assumed not to return. The rate includes the wait for a molecule, so it can't exceed the collisions, and methods that all reach that limit may still differ on the barrier. Tunnelling, other conformers and a weakly bound molecule's free gliding are left out, so the spread isn't the whole error. These are single steps on an ideal face, and not rates of growth.", "celsius": [250, 400, 550], "pressures_Pa": {"inhibitor": 100, "co-reactant": 100}}, "surfaces": {"Mo(110)": {"is": "bare Mo(110)", "work_function_eV": {"r²SCAN+rVV10": 4.74}}, "Si₃N₄": {"is": "amorphous Si₃N₄ with 4.3 NH₂ and 4.3 NH per nm²", "note": "This is one patch of 1.2 nm² of one glass, whose sites differ from each other and from other patches'. Its top has tetrahedra that share an edge, which may be unusually reactive.", "slab's_band_edges_from_the_vacuum_eV": {"r²SCAN+rVV10": {"highest_filled": -4.53, "lowest_empty": -0.76}, "HSE06-D3(BJ)": {"highest_filled": -5.15, "lowest_empty": -0.75}}}}, "precursor_on_the_clean_surfaces": {"Mo(110)": {"cell": "1.12 nm², 64 atoms before the gas, 3×3 k-points and 510 eV", "doubts": ["Some of these results are doubtful; see the notes after them."], "whole_molecule": {"held_by": "4 bonds between its Mo and the face's Mo and 8 bonds between its Cl and the face's Mo", "shortest_distances_Å": {"its Mo to the face's Mo": 2.58, "its Cl to the face's Mo": 2.41}, "its_most_stretched_bond": "Mo–Cl, by 16%", "bader_charge_of_the_bound_molecule_e": -1.8, "binding_energy_eV": {"r²SCAN+rVV10": -6.78, "rev-vdW-DF2": -6.31, "optB88-vdW": -6.23, "spread": "0.55 eV (8%)"}, "vibrations": "calculated", "desorption": {"log10_prefactor_per_second_at_400_C": 17.4, "log10_rate_constant_per_second": {"r²SCAN+rVV10": [-46.6, -32.3, -23.3], "rev-vdW-DF2": [-42.0, -28.8, -20.4], "optB88-vdW": [-41.3, -28.2, -19.9], "spread": [5.3, 4.1, 3.4]}}}, "fastest_reaction_by_r²SCAN+rVV10_at_400_C": {"equation": "MoCl₅ → MoCl₄* + Cl*", "doubts": ["Some of these results are doubtful; see the notes after them."], "sort": "scission of its Mo–Cl bond", "bader_charge_of_the_gas's_atoms_at_its_end_e": -2.19, "reaction_energy_eV": {"r²SCAN+rVV10": -7.56, "rev-vdW-DF2": -6.98, "optB88-vdW": -6.85, "spread": "0.71 eV (9%)"}, "vibrations": "calculated", "notes_on_the_results": {"doubts": ["No barrier was found on the path to its product, so its rate is an upper limit."]}}, "notes_on_the_results": {"doubts": ["The search for poses also met a reacted state (MoCl₅ → MoCl₃* + Cl* + Cl*) at about -7.7 eV in r²SCAN+rVV10, below the bound molecule and every product on the surface that is given. No path to it is given, so the molecule may be held more firmly than these values and rates suggest."]}}, "Si₃N₄": {"cell": "1.16 nm², 105 atoms before the gas, 1×1 k-points and 510 eV", "doubts": ["Some of these results are doubtful; see the notes after them."], "whole_molecule": {"held_by": "1 bond between its Mo and the face's N and 2 hydrogen bonds between its Cl and the face's H", "shortest_distances_Å": {"its Mo to the face's N": 1.88, "its Cl to the face's H": 2.08}, "its_most_stretched_bond": "Mo–Cl, by 10%", "bader_charge_of_the_bound_molecule_e": -0.68, "binding_energy_eV": {"r²SCAN+rVV10": -2.49, "rev-vdW-DF2": -2.27, "optB88-vdW": -2.47, "HSE06-D3(BJ)": -2.83, "spread": "0.56 eV (22%)"}, "vibrations": "calculated", "desorption": {"log10_prefactor_per_second_at_400_C": 18.3, "log10_rate_constant_per_second": {"r²SCAN+rVV10": [-4.3, 0.8, 3.9], "rev-vdW-DF2": [-2.2, 2.4, 5.2], "optB88-vdW": [-4.1, 0.9, 4.1], "HSE06-D3(BJ)": [-7.5, -1.8, 1.9], "spread": [5.3, 4.2, 3.3]}}}, "fastest_reaction_by_r²SCAN+rVV10_at_400_C": {"equation": "N–H* + MoCl₅ → N–MoCl₄* + HCl", "sort": "exchange of its Cl with the face's N–H", "lengths_at_its_top_Å": {"N–H, parting": 3.25, "Mo–Cl, parting": 3.53, "Mo–N, forming": 1.92}, "vibrations": "calculated", "log10_prefactor_per_second_at_400_C": 12.4, "notes_on_the_results": {"doubts": ["At its path's end the HCl has given its proton to another atom, so its desorption energy includes its forming again."]}}, "other_reactions": [{"equation": "MoCl₅ → MoCl₅*, with new covalent bonds", "r²SCAN+rVV10": {"reaction_energy_eV": -1.59}, "notes_on_the_results": {"doubts": ["At 400 °C its product mostly falls back."]}}], "notes_on_the_results": {"doubts": ["One of the face's protons moved to, or well towards, another atom under the bound molecule. The binding includes that, and no barrier to it was searched for."]}}}, "inhibitor_on_the_clean_surfaces": {"Mo(110)": {"cell": "1.12 nm², 64 atoms before the gas, 3×3 k-points and 540 eV", "doubts": ["Some of these results are doubtful; see the notes after them."], "whole_molecule": {"held_by": "10 bonds between its C and the face's Mo, 2 bonds between its O and the face's Mo and 1 bond between its Si and the face's Mo", "shortest_distances_Å": {"its C to the face's Mo": 2.18, "its O to the face's Mo": 2.28, "its Si to the face's Mo": 3.14}, "its_most_stretched_bond": "C–C, by 5%", "bader_charge_of_the_bound_molecule_e": -1.36, "binding_energy_eV": {"r²SCAN+rVV10": -4.49, "rev-vdW-DF2": -3.99, "optB88-vdW": -3.8, "spread": "0.69 eV (15%)"}, "vibrations": "calculated", "desorption": {"log10_prefactor_per_second_at_400_C": 20.7, "log10_rate_constant_per_second": {"r²SCAN+rVV10": [-22.4, -12.8, -6.7], "rev-vdW-DF2": [-17.6, -9.0, -3.6], "optB88-vdW": [-15.9, -7.7, -2.5], "spread": [6.5, 5.1, 4.2]}}}, "fastest_reaction_by_r²SCAN+rVV10_at_400_C": {"equation": "SiPh(OMe)₃ → C₉H₁₃O₃Si* + H*, by C–H scission", "doubts": ["Some of these results are doubtful; see the notes after them."], "sort": "scission of one of its C–H bonds", "lengths_at_its_top_Å": {"C–H, parting": 1.47}, "bader_charge_of_the_gas's_atoms_at_its_end_e": -2.35, "barrier_eV": {"r²SCAN+rVV10": 0.86, "rev-vdW-DF2": 0.81, "optB88-vdW": 0.89, "spread": "0.08 eV (9%)"}, "top_eV": {"r²SCAN+rVV10": -3.63, "rev-vdW-DF2": -3.17, "optB88-vdW": -2.92, "spread": "0.71 eV (20%)"}, "reaction_energy_eV": {"r²SCAN+rVV10": -5.09, "rev-vdW-DF2": -4.48, "optB88-vdW": -4.21, "spread": "0.88 eV (17%)"}, "vibrations": "calculated and estimated", "log10_prefactor_per_second_at_400_C": 12.2, "notes_on_the_results": {"doubts": ["By r²SCAN+rVV10 at 400 °C its H could return within a second, so its rate holds only if that H is carried off.", "On its path the molecule comes near its periodic image, so the values include that contact."]}}, "log10_rate_of_the_fastest_reaction_per_site_per_second": {"r²SCAN+rVV10": [4.8, 5.1, 5.1], "rev-vdW-DF2": [4.9, 5.1, 5.1], "optB88-vdW": [4.7, 5.1, 5.1], "spread": [0.2, 0.0, 0.0]}, "other_reactions": [{"equation": "SiPh(OMe)₃ → SiPh(OMe)₂* + OMe*", "doubts": ["Some of these results are doubtful; see the notes after them."], "r²SCAN+rVV10": {"top_eV": -3.98, "reaction_energy_eV": -5.04}, "notes_on_the_results": {"doubts": ["At 400 °C its product mostly falls back.", "On its path the molecule comes near its periodic image, so the values include that contact.", "Its reaction energy is that of a lower form of the product, to which no way was calculated."]}}], "notes_on_the_results": {"doubts": ["The bound molecule comes within 2.8 Å of its periodic image, so its energy includes that contact."]}}, "Si₃N₄": {"cell": "1.16 nm², 105 atoms before the gas, 1×1 k-points and 540 eV", "whole_molecule": {"held_by": "2 hydrogen bonds between its O and the face's H", "shortest_distances_Å": {"its O to the face's H": 2.16}, "bader_charge_of_the_bound_molecule_e": -0.01, "binding_energy_eV": {"r²SCAN+rVV10": -0.99, "rev-vdW-DF2": -0.9, "optB88-vdW": -1.19, "HSE06-D3(BJ)": -1.11, "ωB97M-V": -1.09, "spread": "0.29 eV (29%)"}, "vibrations": "calculated", "desorption": {"log10_prefactor_per_second_at_400_C": 18.2, "log10_rate_constant_per_second": {"r²SCAN+rVV10": [10.1, 11.9, 13.1], "rev-vdW-DF2": [11.0, 12.6, "at once"], "optB88-vdW": [8.1, 10.4, 11.8], "HSE06-D3(BJ)": [8.9, 11.0, 12.3], "ωB97M-V": [9.1, 11.1, 12.4], "spread": [2.9, 2.2, null]}}}, "fastest_reaction_by_r²SCAN+rVV10_at_400_C": {"equation": "N–H* + SiPh(OMe)₃ → N–SiPh(OMe)₂* + MeOH", "sort": "exchange of its OMe with the face's N–H", "lengths_at_its_top_Å": {"N–H, parting": 1.24, "Si–O, parting": 2.07, "H–O, forming": 1.26, "Si–N, forming": 1.8}, "barrier_eV": {"r²SCAN+rVV10": 1.32, "rev-vdW-DF2": 1.3, "optB88-vdW": 1.38, "HSE06-D3(BJ)": 1.33, "ωB97M-V": 1.45, "spread": "0.15 eV (11%)"}, "top_eV": {"r²SCAN+rVV10": 0.33, "rev-vdW-DF2": 0.4, "optB88-vdW": 0.19, "HSE06-D3(BJ)": 0.22, "ωB97M-V": 0.36, "spread": "0.21 eV (64%)"}, "reaction_energy_with_the_by_product_in_the_gas_eV": {"r²SCAN+rVV10": -0.4, "rev-vdW-DF2": -0.33, "optB88-vdW": -0.5, "HSE06-D3(BJ)": -0.62, "ωB97M-V": -0.5, "spread": "0.29 eV (72%)"}, "desorption_barrier_of_the_by_product_eV": {"r²SCAN+rVV10": 0.24, "rev-vdW-DF2": 0.17, "optB88-vdW": 0.27, "HSE06-D3(BJ)": 0.19, "ωB97M-V": 0.26, "spread": "0.10 eV (42%)"}, "vibrations": "calculated", "log10_prefactor_per_second_at_400_C": 10.9}, "log10_rate_of_the_fastest_reaction_per_site_per_second": {"r²SCAN+rVV10": [-5.5, -4.8, -4.4], "rev-vdW-DF2": [-6.2, -5.4, -4.8], "optB88-vdW": [-4.2, -3.8, -3.5], "HSE06-D3(BJ)": [-4.4, -4.0, -3.7], "ωB97M-V": [-5.7, -5.0, -4.5], "spread": [2.0, 1.3]}}}, "inhibitor_layers": {"Mo(110)": {"form": "a layer of SiC₉H₁₃O₃ from SiPh(OMe)₃, held by C–Mo and O–Mo bonds (SiPh(OMe)₃ → SiC₉H₁₃O₃* + ½ H₂)", "molecules_in_the_cell": 2, "molecules_per_nm2": 1.3, "height_Å": 6.3, "bonds_to_the_face": {"Si–Mo": {"for_each_molecule": 1.0, "mean_Å": 3.16}, "C–Mo": {"for_each_molecule": 13.0, "mean_Å": 2.44}, "O–Mo": {"for_each_molecule": 2.0, "mean_Å": 2.3}}, "share_of_the_face_hidden_from_above": 0.79, "widest_opening_from_above_Å": 3.1, "widest_opening_with_one_missing_Å": 6.3, "energy_of_adding_the_first_eV": {"r²SCAN+rVV10": -4.38, "rev-vdW-DF2": -3.94, "optB88-vdW": -3.69, "spread": "0.69 eV (16%)"}, "loss_by_H₂": {"equation": "C₉H₁₃O₃Si* + H₂ → SiPh(OMe)₃ + H*", "doubts": ["Some of these results are doubtful; see the notes after them."], "top_eV": {"r²SCAN+rVV10": -0.01, "rev-vdW-DF2": 0.08, "optB88-vdW": 0.11, "spread": "0.12 eV"}, "note": "In r²SCAN+rVV10 its top is crossed far faster than this, and the rate is set by the escape of what leaves.", "reaction_energy_with_the_by_product_adsorbed_eV": {"r²SCAN+rVV10": -0.96, "rev-vdW-DF2": -0.85, "optB88-vdW": -0.92, "spread": "0.11 eV (11%)"}, "reaction_energy_with_the_by_product_in_the_gas_eV": {"r²SCAN+rVV10": 3.21, "rev-vdW-DF2": 2.85, "optB88-vdW": 2.68, "spread": "0.53 eV (17%)"}, "vibrations": "calculated", "log10_rate_per_molecule_per_second": {"r²SCAN+rVV10": [-25.9, -15.1, -8.5], "rev-vdW-DF2": [-19.8, -10.5, -5.8], "optB88-vdW": [-17.6, -8.9, -4.8], "spread": [8.3, 6.2, 3.7]}, "notes_on_the_results": {"doubts": ["Its path passes through a minimum at -1.59 eV in r²SCAN+rVV10, and its rate includes the wait there, with another state's vibrations standing in for that minimum's.", "The layer is crowded, in that its weakest molecule gains 0.3 eV less than a lone one in r²SCAN+rVV10. Any one molecule's loss can relieve that, so a fast loss may only thin the layer."]}}}, "Si₃N₄": {"form": "a layer of SiC₈H₁₁O₂ from SiPh(OMe)₃, held by Si–N bonds, in place of some of the face's H (SiPh(OMe)₃ + H* → SiC₈H₁₁O₂* + CH₄O)", "molecules_in_the_cell": 2, "molecules_per_nm2": 1.7, "height_Å": 5.4, "bonds_to_the_face": {"Si–N": {"for_each_molecule": 1.0, "mean_Å": 1.69}}, "share_of_the_face_hidden_from_above": 0.8, "widest_opening_from_above_Å": 2.4, "widest_opening_with_one_missing_Å": 6.3, "face's_protons_left_in_the_cell": {"N–H": 13}, "energy_of_adding_the_first_eV": {"r²SCAN+rVV10": -0.44, "optB88-vdW": -0.62, "HSE06-D3(BJ)": -0.74, "ωB97M-V": -0.59}, "notes_on_the_results": {"doubts": ["By r²SCAN+rVV10 this form wouldn't be taken up in 100 s at 100 Pa and then stay for a second, between 100 and 300 °C, so the layer may not form."]}}}, "precursor_on_a_full_layer": {"Mo(110)": {"cell": "1.54 nm², with 140 atoms in the slab and its layer, 2×2 k-points and a cutoff of 540 eV", "not_searched": ["No further reaction was searched, since in the learned potential the precursor reacts freely with the face itself."], "whole_molecule": {"held_by": "bonding of its Cl to the face's Mo", "shortest_distances_Å": {"its Cl to the face's Mo": 2.47}, "height_of_its_Mo_above_the_undisturbed_layer's_highest_heavy_atom_Å": -1.3, "bader_charge_of_the_bound_molecule_e": -1.53, "binding_energy_eV": {"r²SCAN+rVV10": -4.23, "rev-vdW-DF2": -3.35, "optB88-vdW": -3.61, "spread": "0.88 eV (21%)"}, "vibrations": "estimated", "desorption": {"log10_prefactor_per_second_at_400_C": 18.1, "log10_rate_constant_per_second": {"r²SCAN+rVV10": [-21.4, -12.6, -7.0], "rev-vdW-DF2": [-12.9, -6.0], "optB88-vdW": [-15.5, -8.0]}}}, "fastest_reaction_by_r²SCAN+rVV10_at_400_C": {"equation": "MoCl₅ → MoCl₄* + Cl*, where the product has changes beyond this equation (1 more Cl parted from the Mo)", "doubts": ["Some of these results are doubtful; see the notes after them."], "sort": "scission of its Mo–Cl bond", "reaction_energy_eV": {"r²SCAN+rVV10": -6.38, "rev-vdW-DF2": -5.89, "optB88-vdW": -5.89, "spread": "0.49 eV (8%)"}, "vibrations": "from the clean face and estimated", "notes_on_the_results": {"doubts": ["No barrier was found on the path to its product, so its rate is an upper limit.", "That nothing hinders its way from the gas is the learned potential's finding alone.", "Other bonds changed too, or an inhibitor was pushed up, and the energies include that."]}}, "log10_rate_of_the_fastest_reaction_per_site_per_second": {"r²SCAN+rVV10": [4.1, 4.1, 4.0], "rev-vdW-DF2": [4.1, 4.1, 4.0], "optB88-vdW": [4.1, 4.1, 4.0], "spread": [0.0, 0.0, 0.0]}, "other_reactions": [{"equation": "MoCl₅ → its products* (Mo–Cl parted)", "doubts": ["Some of these results are doubtful; see the notes after them."], "r²SCAN+rVV10": {"reaction_energy_eV": -5.52}, "notes_on_the_results": {"doubts": ["No barrier was found.", "That nothing hinders its way from the gas is the learned potential's finding alone."]}}]}, "Si₃N₄": "It wasn't calculated, since this layer isn't shown to stay at any of these temperatures, by any of the methods."}, "precursor_on_a_layer_with_one_molecule_missing": {"Mo(110)": {"cell": "1.54 nm², with 114 atoms in the slab and its layer, 2×2 k-points and a cutoff of 540 eV", "doubts": ["Some of these results are doubtful; see the notes after them."], "not_searched": ["No further reaction was searched, since in the learned potential the precursor reacts freely with the face itself."], "whole_molecule": {"held_by": "the charge that it has traded with the surface, with no bond or hydrogen bond, going by distances", "shortest_distances_Å": {"its Mo to an inhibitor's O": 2.58}, "height_of_its_Mo_above_the_undisturbed_layer's_highest_heavy_atom_Å": 1.0, "bader_charge_of_the_bound_molecule_e": -0.62, "binding_energy_eV": {"r²SCAN+rVV10": -1.32, "rev-vdW-DF2": -1.0, "optB88-vdW": -1.2, "spread": "0.32 eV (24%)"}, "vibrations": "estimated", "desorption": {"log10_prefactor_per_second_at_400_C": 16.8, "log10_rate_constant_per_second": {"r²SCAN+rVV10": [5.5, 8.0, 9.6], "rev-vdW-DF2": [8.6, 10.5, 11.6], "optB88-vdW": [6.6, 8.9, 10.4], "spread": [3.1, 2.5, 2.0]}}}, "fastest_reaction_by_r²SCAN+rVV10_at_400_C": {"equation": "MoCl₅ → MoCl₄* + Cl*, where the product has changes beyond this equation (3 more Cl parted from the Mo)", "doubts": ["Some of these results are doubtful; see the notes after them."], "sort": "scission of its Mo–Cl bond", "reaction_energy_eV": {"r²SCAN+rVV10": -8.97, "rev-vdW-DF2": -8.39, "optB88-vdW": -8.32, "spread": "0.65 eV (7%)"}, "vibrations": "from the clean face and estimated", "notes_on_the_results": {"doubts": ["No barrier was found on the path to its product, so its rate is an upper limit.", "That nothing hinders its way from the gas is the learned potential's finding alone.", "Other bonds changed too, or an inhibitor was pushed up, and the energies include that."]}}, "log10_rate_of_the_fastest_reaction_per_site_per_second": {"r²SCAN+rVV10": [4.1, 4.1, 4.0], "rev-vdW-DF2": [4.1, 4.1, 4.0], "optB88-vdW": [4.1, 4.1, 4.0], "spread": [0.0, 0.0, 0.0]}, "other_reactions": [{"equation": "MoCl₅ → its products* (Mo–Cl parted)", "doubts": ["Some of these results are doubtful; see the notes after them."], "r²SCAN+rVV10": {"reaction_energy_eV": -8.11}, "notes_on_the_results": {"doubts": ["No barrier was found.", "That nothing hinders its way from the gas is the learned potential's finding alone."]}}], "notes_on_the_results": {"doubts": ["The bound precursor is partly or wholly an ion, with no bond to the face or the layer. Such ions repel, so this binding holds only for about one to a cell, and doesn't show that they would fill the sites. No hybrid checked that transfer of charge, which semilocal functionals tend to overstate."]}}, "Si₃N₄": "It wasn't calculated, since this layer isn't shown to stay at any of these temperatures, by any of the methods."}, "comparison": {"about": "These are calculated steps on ideal slabs, and no forecast of whether or where a film grows, even where the methods agree. A rule that we built on such steps called 22 of 50 published cases of selective deposition rightly (44%), where always saying “no selectivity” gets 25. What follows comes from the same states as the rates above. The precursor's uptake is how often an empty site gains it for at least a second. Where the bound molecule stays that long, every collision is assumed to count, less any that a calculated saddle before that state turns back. Otherwise it's the collisions times the chance of its likeliest reaction that leaves its central atom there. It has a range where a product can fall back or carry that atom off, or where the whole molecule, if it ignored its neighbours, would fill most sites but leaves within a second, as the further step that uses that state up takes a second or no time. Where r²SCAN+rVV10 has a by-product leave within that second, its calculated exit is the further step, and gives no range. By our own criterion the inhibitor stays where a lone molecule takes the layer's form within 100 s at 100 Pa, and then can't return to the gas within a second. A form that loses an H to a metal, or an acidic one to a bare metallic nitride's N or a metal's adsorbed O (whose hop to the metal is assumed), stays instead unless it's over 0.2 eV uphill in free energy, with that H adsorbed or gone as H₂ at 0.1 Pa, and always where we lack the H's energy. The layer is then taken to be complete, unless heat removes one of its molecules, or takes one over the top of a scission on a metal (other than a β hydrogen's), within a second, which may only thin it, and the precursor then has no rate. Nor has it where a form that wouldn't last crosses such a top, or loses one of two fragments other than H, sooner than it returns to the gas. Otherwise, where no form stays the surface is taken to be clean, though a few molecules may still break there, and where only another form does, whose layer wasn't calculated, the precursor has no rate. A layer is full by our own cut-off on what a further molecule gains, and a missing molecule's site is as it was before the inhibitor came. Further bonds, cross-links and reactions of a molecule's leftover ligands are left out, and only a few sorts of loss were searched. A form that has given off a by-product is assumed not to return, though on a hydroxylated oxide it might, by taking a neighbouring OH's proton.", "the_inhibitor's_fate": {"Mo(110)": {"note": "These leave out its decomposition, which has no calculated rate.", "r²SCAN+rVV10": ["stays unless it decomposes", "stays unless it decomposes", "stays unless it decomposes"], "rev-vdW-DF2": ["stays unless it decomposes", "stays unless it decomposes", "stays unless it decomposes"], "optB88-vdW": ["stays unless it decomposes", "stays unless it decomposes", "stays unless it decomposes"]}, "Si₃N₄": {"r²SCAN+rVV10": ["reacts too slowly to stay", "reacts too slowly to stay", "reacts too slowly to stay"], "rev-vdW-DF2": ["reacts too slowly to stay", "reacts too slowly to stay", "reacts too slowly to stay"], "optB88-vdW": ["reacts too slowly to stay", "reacts too slowly to stay", "reacts too slowly to stay"], "HSE06-D3(BJ)": ["reacts too slowly to stay", "reacts too slowly to stay", "reacts too slowly to stay"], "ωB97M-V": ["reacts too slowly to stay", "reacts too slowly to stay", "reacts too slowly to stay"]}}, "log10_of_the_precursor's_uptake_on_Mo(110)_over_that_on_Si₃N₄": {"without the inhibitor": {"r²SCAN+rVV10": [0.0, 0.1, 0.5], "rev-vdW-DF2": [0.0, 0.5, "0.4 to 1.4"], "optB88-vdW": [0.0, 0.0]}}, "at_400_C": {"the inhibitor": "By r²SCAN+rVV10, on Mo(110) the inhibitor stays unless it decomposes, and on Si₃N₄ it reacts too slowly to stay. On Mo(110) each of its molecules keeps a reactive group on its Si, whose further reactions are left out. On Mo(110) no rate is given for the layer's loss by heat. On Si₃N₄ the inhibitor would react in about 10^4.8 s, so a longer dose or a slightly lower barrier would leave some of it. The film's own surface is like Mo(110), so in this model further doses of the inhibitor would fare on the film as they do there.", "without the inhibitor": "By r²SCAN+rVV10, on Mo(110) the precursor binds by 6.8 eV and stays, and is assumed to be taken up at every collision, which is an upper limit, as any barrier on its way in is left out. On Si₃N₄ the precursor is taken up by reacting (N–H* + MoCl₅ → N–MoCl₄* + HCl), at about 10^4 s⁻¹. On Si₃N₄ that uptake is an empty site's, but most sites hold the whole molecule, and so react at about 10^2 s⁻¹. Its calculated uptake is within tenfold on the two by all 3 methods. It's over 1 s⁻¹ on both by all 3 methods."}}}